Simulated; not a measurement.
{"formula": "Cs3Rb3VI8", "space_group": "R-3m", "property": "magnetic ground state among collinear orders", "method": {"name": "r²SCAN+U+rVV10 (U = 1 eV on V)", "program": "dft", "known_error": "On oxides and halides with a U in our tests, it told rightly whether a magnet has a net moment or is an antiferromagnet in 158 of 184, missed measured ordered moments by 0.3 μB on average, and gave an order to 10 of 11 that really have none. Its competing phases and elements may have used any of our builds. Put on one zero, their energies agreed within 0.13 meV per atom in nine of ten, but about one magnetic run in fifty ended in another state."}, "notes": ["The moments are spins alone, and a site's is that within a sphere whose radius is about 0.4 of its atom's shortest bond.", "The values with spin–orbit coupling rest on a further run, with no atom moved and the spins started along c. All the others leave it out.", "In our tests on five chlorides and bromides, the gap in r²SCAN with a U was up to 1.5 eV too narrow."], "caution": "Some of these results are doubtful; see the notes after them.", "values": {"magnetic_order": "ferromagnetic", "kind_of_order_is_decided_in_this_method": false, "net_moment_μB_per_formula_unit": 3.0, "magnetisation_T": 0.044, "site_moments_μB": {"V": 2.75}, "with_spin_orbit": {"sizes_of_spin_moments_μB": {"V": 2.75}, "net_spin_moment_μB_per_formula_unit": 3.0}, "without_it_on_the_same_k_points": {"sizes_of_spin_moments_μB": {"V": 2.75}, "net_spin_moment_μB_per_formula_unit": 3.0}, "list_of_orders": [{"order": "spins opposed in 2/3 of the V–V pairs at 10.24 Å and 2/3 at 10.55 Å", "energy_meV_per_magnetic_atom": -0.1}, {"order": "spins opposed in 2/3 of the V–V pairs at 10.24 Å and 1/3 at 10.55 Å", "energy_meV_per_magnetic_atom": -0.1}, {"order": "spins opposed in none of the V–V pairs at 10.24 Å and all at 10.55 Å", "energy_meV_per_magnetic_atom": -0.1}, {"order": "parallel spins", "energy_meV_per_magnetic_atom": 0}]}, "structure": {"cell": {"a": 10.235, "c": 26.214}, "sites": [["Cs", "9d", 0.5, 0, 0.5], ["Rb", "9e", 0.5, 0, 0], ["V", "3a", 0, 0, 0], ["I", "6c", 0, 0, 0.2553], ["I", "18h", 0.1361, 0.8639, 0.0644]], "relaxed_in": "r²SCAN+U+rVV10 (U = 1 eV on V)", "starting_structure": "a calculated one from the Alexandria database"}, "ground_state": {"method": "r²SCAN+U+rVV10", "program": "dft", "energy_above_hull_meV_per_atom": 67}, "notes_on_the_results": {"notes": ["By their coarse meshes of k-points, the list's energies can be several meV off.", "The magnetic order is undecided, since the lowest states are too close to rank with confidence. One of them has opposed spins and no net moment, and the values are for another. The spins lie 10.2 Å or more apart and hardly couple, so they would be paramagnetic at all but the lowest temperatures.", "No state is clearly lower than this one, of those found from five collinear starts. The list's distances and energies, per V, are from rougher runs with fewer k-points, on the structure relaxed from parallel spins. With the full k-points, and relaxed only where that promised a gain, the best other state lies 0.1 meV per V lower. That is so slight that parallel spins are shown by convention. The gap depends on the order: in r²SCAN+U+rVV10 and on the same k-points, another state, with opposed spins and no net moment, has a gap that is 0.05 eV wider. The list leaves out the state without moments, which lies at +3119."]}}